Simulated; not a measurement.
{"formula": "Ca3Ni7Sn2", "space_group": "R-3m", "property": "Mössbauer parameters", "of": {"nucleus": "119Sn"}, "method": {"name": "r²SCAN", "program": "dft", "known_error": "In our tests its isomer shifts missed 27 measured ones by 0.12 mm/s on average, and its splittings were typically a quarter off, and too large for tin(II)."}, "notes": ["The parameters are for atoms at rest. Velocities are for the γ ray of 23.87 keV. The splitting has the sign of eQVzz, for the excited level's tabulated quadrupole moment Q of −132 mb (Stone, IAEA, INDC(NDS)-0833, 2021).", "The isomer shift is against CaSnO₃ or SnO₂, from the density at the nucleus by a straight line that is fitted to the measured shifts of 27 sites. How well it ranks similar crystals hasn't been tested.", "Spin–orbit coupling is left out, which can move the gradients at and beside Sn. In our tests it moved some heavy elements' by next to nothing, and Bi's in Bi₂Se₃ by over half."], "values": {"sites": {"Sn": {"isomer_shift_mm_per_s": 1.71, "quadrupole_splitting_mm_per_s": 1.08, "Vzz_1e21_V_per_m2": -13.0, "asymmetry": 0, "Vzz_axis": "along c"}}}, "structure": {"cell": {"a": 5.36, "c": 23.872}, "sites": [["Ca", "3a", 0, 0, 0], ["Ca", "6c", 0, 0, 0.1415], ["Ni", "3b", 0, 0, 0.5], ["Ni", "18h", 0.1582, 0.8418, 0.4186], ["Sn", "6c", 0, 0, 0.3295]], "relaxed_in": "r²SCAN", "starting_structure": "a calculated one from the Alexandria database"}, "ground_state": {"method": "r²SCAN", "program": "dft", "energy_above_hull_meV_per_atom": 154, "magnetic_order": "none"}, "notes_on_the_results": {"notes": ["By Löwdin's projections, Sn's valence shell holds 1.41 s and 3.07 p electrons, of which the p orbital along the axis of Vzz holds 1.12 electrons, and the two across it 0.97 each on average. These counts move charge from anions to cations, so they compare only between sites with like neighbours, and to about 0.03 electron. In our tests an imbalance of under 0.2 electron followed the gradient poorly. In a few test crystals an s electron was worth about +3.6 mm/s of shift, and a p electron −0.4."]}, "run_times": {"this_property": ["r²SCAN single point with electric field gradients (12 atoms, 1,323 k-points): 26 s on 16 vCPUs (Intel Xeon).", "r²SCAN single point with electric field gradients (12 atoms, 500 k-points): 56 s on 4 vCPUs (Intel Xeon).", "r²SCAN single point (12 atoms, 500 k-points): 65 s on 4 vCPUs (Intel Xeon).", "Together these used 15 vCPU-minutes."]}}